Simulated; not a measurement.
{"formula": "Gd", "space_group": "P6_3/mmc", "property": "Mössbauer parameters", "of": {"nucleus": "155Gd"}, "method": {"name": "r²SCAN", "program": "dft", "known_error": "In our tests its isomer shifts missed 17 measured ones by 0.02 mm/s on average, of a range of 0.7."}, "notes": ["The parameters are for atoms at rest. Velocities are for the γ ray of 86.5 keV. The coupling is eQVzz, for the ground level's tabulated quadrupole moment Q of +1270 mb (Stone, IAEA, INDC(NDS)-0833, 2021).", "The isomer shift is against a source in SmPd₃, from the density at the nucleus by a straight line that is fitted to the measured shifts of 17 sites. Thirteen of those sites are in closely related silicides, and none is in an oxide. In our tests on three metals, Vzz was 0.4 to 1.6 times the measured one.", "Spin–orbit coupling is left out, which can move the gradients at and beside Gd. In our tests it moved some heavy elements' by next to nothing, and Bi's in Bi₂Se₃ by over half.", "The gradients are those of the magnetic state, whose order, uneven filling of the orbitals or slight distortion can give a site a gradient or an asymmetry that the structure's symmetry forbids.", "The remaining notes are on the crystal's structure and ground state.", "r²SCAN can choose the wrong magnetic order in a metal."], "structure": {"cell": {"a": 3.639, "c": 5.908}, "sites": [["Gd", "2c", "1/3", "2/3", 0.25]], "relaxed_in": "r²SCAN", "starting_structure": "a measured one from the Crystallography Open Database"}, "values": {"sites": {"Gd": {"isomer_shift_mm_per_s": 0.03, "quadrupole_coupling_mm_per_s": 0.67, "Vzz_1e21_V_per_m2": 1.52, "asymmetry": 0, "Vzz_axis": "along c"}}}, "ground_state": {"method": "r²SCAN", "program": "dft", "energy_above_hull_meV_per_atom": 0, "magnetic_order": "ferromagnetic"}, "notes_on_the_results": {"notes": ["No hyperfine field is given, since in our tests at Eu and Gd its contact part was 3 to 8 times the whole measured field."]}, "run_times": {"this_property": ["r²SCAN single point with electric field gradients (2 atoms, 18,259 k-points, spin-polarised): 42 s on 16 vCPUs (AMD EPYC).", "r²SCAN single point with electric field gradients (2 atoms, 6,776 k-points, spin-polarised): 56 s on 4 vCPUs (AMD EPYC).", "Together these used 15 vCPU-minutes."]}}